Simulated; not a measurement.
{"formula": "Li2HgSiO4", "space_group": "I-42m", "property": "relaxed structure and formation energy", "method": {"name": "r²SCAN", "program": "dft", "known_error": "On oxides and halides in our tests, it missed measured formation enthalpies by 0.07 eV per atom and volumes by 1% on average. Its competing phases and elements may have used any of our builds. Put on one zero, their energies agreed within 0.13 meV per atom in nine of ten, but about one magnetic run in fifty ended in another state."}, "notes": ["A learned potential took the relaxation's first steps, and DFT finished it. No distortion of lower symmetry was looked for, except any that an order of spins or orbitals brings, so the crystal may be unstable against one.", "The values with spin–orbit coupling rest on a further run, with no atom moved. All the others leave it out.", "The hull is built from a list of measured and predicted phases of these elements, in the same method. Most of those were relaxed by a learned potential and then loosely by DFT, which in a few left the potential's cell as it was.", "Our list of phases has no other structure of this formula, so none was compared.", "The gap in r²SCAN is typically 20 to 30% too narrow, by our tests."], "values": {"formation_energy_eV_per_atom": -2.13, "energy_above_hull_meV_per_atom": 22, "cohesive_energy_eV_per_atom": 4.59, "band_gap_eV": 1.7, "gap_is_direct": false, "least_direct_gap_eV": 2.64, "density_g_per_cm3": 5.75, "volume_Å3_per_atom": 11.07, "magnetic_order": "none", "formation_energy_with_spin_orbit_eV_per_atom": -2.129, "band_gap_with_spin_orbit_eV": 1.65, "least_direct_gap_with_spin_orbit_eV": 2.6, "dimensions_of_bonding": 3, "is_polar": false, "nearest_neighbours_Å": {"Si–O": 1.64, "Li–O": 1.98, "Hg–O": 2.25}, "neighbours": {"Li": "4 O at 1.98 Å [LiO₄ tetrahedron, angles 105 to 119°]", "Hg": "4 O at 2.25 Å [HgO₄ tetrahedron, angles 101 to 128°]", "Si": "4 O at 1.64 Å [SiO₄ tetrahedron, angles 105 to 112°]", "O": "1 Si at 1.64 Å, 2 Li at 1.98 Å and 1 Hg at 2.25 Å"}, "shortest_distances_of_other_pairs_Å": {"Li–Hg": 3.09, "Li–Si": 3.09, "Li–Li": 3.33, "Hg–Si": 3.33}, "lowest_mixture_of_other_formulas": [{"formula": "Li2SiO3", "space_group": "Cmc2_1", "share_of_atoms": 0.75, "formation_energy_eV_per_atom": -2.734, "structure_is_from": "the Materials Project"}, {"formula": "HgO", "space_group": "Pnma", "share_of_atoms": 0.25, "formation_energy_eV_per_atom": -0.403, "structure_is_from": "the Materials Project"}], "energy_above_that_mixture_meV_per_atom": 22}, "structure": {"cell": {"a": 4.704, "c": 8.008}, "sites": [["Li", "4d", 0, 0.5, 0.25], ["Hg", "2a", 0, 0, 0], ["Si", "2b", 0, 0, 0.5], ["O", "8i", 0.1961, 0.1961, 0.3758]], "relaxed_in": "r²SCAN", "before_relaxation": {"source": "a calculated one, made by putting other elements into a structure from the Materials Project or the Crystallography Open Database and relaxing it with the learned potential PET-OMat", "space_group": "I-42m", "cell": {"a": 4.743, "c": 8.273}, "sites": [["Li", "4d", 0, 0.5, 0.25], ["Hg", "2a", 0, 0, 0], ["Si", "2b", 0, 0, 0.5], ["O", "8i", 0.1955, 0.1955, 0.3771]]}}, "notes_on_the_results": {"notes": ["Through its 4 O, Li shares corners with 4 Li (Li–O–Li 115°), 4 Hg and 4 Si. Through its 4 O, Hg shares corners with 8 Li and 4 Si. Through its 4 O, Si shares corners with 8 Li and 4 Hg.", "The formation energy is relative to bcc Li, solid Hg, diamond Si and O₂ molecules.", "No moments survive from a start with parallel spins.", "The band gap is indirect, from a point near k = (0.6, 0, 0) to Γ. The least direct gap lies at Γ. Here k is in the reciprocal axes of the conventional cell."]}, "run_times": {"relaxation_and_ground_state": ["The learned potential PET-MAD, first guess at the structure, which DFT may not use (8 atoms): 12 s on 4 vCPUs (Intel Xeon).", "r²SCAN single point, 2 runs (8 atoms): 9 s (5×5×5 k-mesh, spin-polarised) and 10 s (432 k-points) on 4 vCPUs (Intel Xeon).", "r²SCAN relaxation (8 atoms, 5×5×5 k-mesh, 5 steps): 3 s on 4 vCPUs (AMD EPYC 9R45).", "r²SCAN single point with band energies, 2 runs (8 atoms, 5×5×5 k-mesh): 7 s (bands at 71 k-points) and 10 s (bands at 10 k-points) on 4 vCPUs.", "r²SCAN single point (8 atoms, 75 k-points): 4 s on 4 vCPUs (Intel Xeon 6975P-C).", "r²SCAN+SOC single point with band energies (8 atoms, 75 k-points, bands at 10 k-points): 8 s on 4 vCPUs (Intel Xeon 6975P-C).", "Together these used 4.2 vCPU-minutes."]}}